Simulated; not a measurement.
{"formula": "Tl2O3", "space_group": "Ia-3", "property": "relaxed structure and ground state", "method": {"name": "r²SCAN0", "program": "dft", "in_general": "The crystal is relaxed with density functional theory in a plane-wave PAW code, using r²SCAN0, a hybrid of r²SCAN with a quarter of exact exchange, with spin. DFT starts from a learned potential's guess (PET-MAD or PET-OMat) where that lies near the starting structure, and from the starting structure too where the guess goes far. A few collinear magnetic orders are tried wherever a moment survives, and the relaxation keeps the starting symmetry unless such an order lowers it. All this is at 0 K, for perfectly ordered crystals, without zero-point energy, spin–orbit coupling, a Hubbard U or long-range dispersion forces. Here r²SCAN relaxes each crystal first and searches its magnetic orders. r²SCAN0 then relaxes it again on a coarser k-mesh, and its energy is corrected to the usual mesh by the change that r²SCAN shows between the two. In HSE06, where we tested it, that leaves an error of about 2 meV per atom in an insulator, and up to 20 in a metal. Where both functionals give a crystal no moments and a gap of over 0.15 eV, and r²SCAN shows that the coarser mesh displaces its structure, that is corrected in the same way."}, "caution": "Some of these results are doubtful; see the notes after them.", "structure": {"cell": {"a": 10.467}, "sites": [["Tl", "8a", 0, 0, 0], ["Tl", "24d", 0.2827, 0, 0.25], ["O", "48e", 0.0961, 0.1392, 0.6323]], "relaxed_in": "r²SCAN0", "starting_structure": "a measured one from the Crystallography Open Database", "before_relaxation": {"space_group": "Ia-3", "cell": {"a": 10.536}, "sites": [["Tl", "8a", 0, 0, 0], ["Tl", "24d", 0.2843, 0, 0.25], ["O", "48e", 0.1069, 0.1482, 0.6397]]}}, "values": {"volume_Å3_per_atom": 14.33, "density_g_per_cm3": 10.58, "formation_energy_eV_per_atom": -0.71, "band_gap_eV": 1.23, "least_direct_gap_eV": 1.23, "magnetic_order": "none"}, "measured": ["Measured at an unlisted temperature: a = 10.536 Å (Berastegui et al., Solid State Sciences 6, 433, 2004; COD 1535188). The relaxed volume is 1.9% smaller. In the measured cell, the relaxed fractional coordinates put every atom within 0.17 Å of its measured place. One Tl atom's 6 nearest O in the measured crystal lie at a mean of 2.42 Å, and in the relaxed one the same atoms lie at a mean of 2.25 Å. Either the calculation or the measurement may be at fault, since published coordinates are often much less sure than the cell."], "notes_on_the_results": {"notes": ["Relaxed Tl₂O₃: space group Ia-3, 40 atoms in the primitive cell, 14.33 Å³ per atom, 10.58 g/cm³", "Neighbours: Tl1 has 6 O at 2.25 Å [TlO₆ octahedron, angles 80 to 100°]. Tl2 has 6 O (2 at 2.20, 2 at 2.28 and 2 at 2.29 Å). O has 4 Tl at 2.20 to 2.29 Å. The shortest Tl–Tl distance is 3.47 Å.", "DFT ends in this structure both from the starting structure and from a learned potential's guess. Those two relaxations were in r²SCAN, from whose result r²SCAN0 went on.", "Formation energy: −0.710 eV per atom, from hcp Tl (space group P6_3/mmc) and O₂ molecules.", "Magnetism: no moments.", "r²SCAN0 began from r²SCAN's result, and ran on a coarser k-mesh. r²SCAN makes this crystal a metal, unlike r²SCAN0, so it can't correct the energy for that mesh, which may leave it off by up to about 20 meV per atom.", "r²SCAN had relaxed the crystal to 14.90 Å³ per atom.", "Band gap (r²SCAN0): 1.23 eV, direct, at Γ. On this structure r²SCAN has no gap. r²SCAN0 is meant for wide gaps. In our tests, those that it put under 5 eV were 0.8 eV too wide on average."], "on_the_method": {"caveats": ["On this structure r²SCAN has no gap. r²SCAN0 is meant for wide gaps. In our tests, those that it put under 5 eV were 0.8 eV too wide on average."]}}, "run_times": {"this_calculation": ["The learned potential PET-MAD, first guess at the structure, which DFT may not use (40 atoms): 13 s on 4 vCPUs (Intel Xeon).", "r²SCAN single point, 3 runs (40 atoms): from 9 s (3×3×3 k-mesh, spin-polarised) to 31 s (6×6×6 k-mesh) on 16 vCPUs, summing to 50 s.", "r²SCAN single point, 4 runs (40 atoms): from 8 s (3×3×3 k-mesh) to 71 s (32 k-points, spin-polarised, light settings) on 4 vCPUs, summing to 1.9 min.", "r²SCAN relaxation (40 atoms, 4×4×4 k-mesh, 4 steps): 3 s on one H100 GPU.", "r²SCAN relaxation (40 atoms, 3×3×3 k-mesh, 5 steps): 11 s on 16 vCPUs (Intel Xeon).", "r²SCAN0 relaxation (40 atoms, 3×3×3 k-mesh, 6 steps): 1.8 min on 32 vCPUs (AMD EPYC).", "r²SCAN single point with band energies, 4 runs (40 atoms, 5×5×5 k-mesh): from 8 s (bands at 7 k-points) to 37 s (bands at 89 k-points) on 16 vCPUs, summing to 76 s.", "r²SCAN0 single point (40 atoms, 3×3×3 k-mesh): 44 s on 16 vCPUs (Intel Xeon).", "r²SCAN0 single point with band energies (40 atoms, 3×3×3 k-mesh, bands at 1 k-point): 35 s on 32 vCPUs (AMD EPYC).", "Together these used 2.2 vCPU-hours and 3 s of an H100."]}}